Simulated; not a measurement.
{"subject": "A step of wet etching: the Nb–O bond of NbO(OH)₂–ONbO(OH)₂, attacked in water by OH⁻, with 3 further water molecules", "context": "The cluster is a free molecule that stands for one site of Nb₂O₅, with no lattice to hold it. A metal starts with at most four neighbours here, fewer than it has in many solids, and so may react far more easily than its film. Its levels include its uptake of water, which is taken to be fast, so they aren't like for like with a nonmetal's. It can take up only the case's own few waters, which it shares with any second metal, so it may still have too few. The etchant is met in TMAH, KOH and ammonia baths. Clusters and etchants are crossed systematically, so this needn't be a workable etch, and one step's rate isn't a film's etch rate.", "cluster_smiles": "[O]=[Nb]([OH])([OH])[O:2][Nb:1](=[O])([OH])[OH]", "etchant_smiles": "[OH-:3]", "numbered_atoms": "1 is the centre, 2 leaves it, and 3 or an atom like it attacks. Protons on N, O, S and halogens are free to move, so the names are of the starting forms.", "total_charge": -1, "method": {"search": "A learned potential (OrbMol-v2), with a correction for the solvent that we fitted to DFT, searched at random for the complexes, intermediates and saddles, with protons passing directly or by way of the other molecules. It kept only paths on which the named etchant breaks the named bond, though a water may bind the centre too, and which leave the cluster's other bonds whole. So an attack by another of the molecules, on another bond or on a capping group may be faster. It also left out structures with a further bridge to a metal, which can be much lower. Most of that search ran on a quicker network that we taught to copy the potential, which then refined the lowest. A second search tried more of the waters on each metal, and other ways of sharing them and their protons, at the minima and saddles of the likelier paths, and a third did so again at those that then seemed to decide the barrier. DFT converged those that seemed clearly lower, and ωB97M-V chose among them. B3LYP-D4 binds each of a metal's ligands about 10 kJ/mol more weakly than ωB97M-V. That, and its liking for H₃O⁺, were then allowed for in choosing those forms, the paths and the side wells. All structures are closed shells, so no path by way of radicals, or of the solid's own electrons and holes, was searched.", "structures_and_vibrations": "B3LYP-D4 in PySCF, in a C-PCM continuum of water with SMD's radii (but at least 2 Å for metals), then converged the lowest candidates, followed each saddle downhill to both its ends by relaxations in short steps, and gave the vibrations, by differences of its forces. Its basis is def2-SVP on H to F, and def2-TZVP on heavier atoms without the main groups' f functions, with diffuse functions on N, chalcogens and halogens. Every structure, vibration and energy here is from DFT or beyond. ", "energies": "Final energies are single points by PySCF, in the def2-TZVPD basis with density fitting, in SMD's continuum of water at 25 °C, with SMD18's radii for Br and I and at least 2 Å for each metal. Elements past Kr have def2's scalar-relativistic core potentials, and there is no other relativity, no spin–orbit coupling and no counterpoise correction. The second continuum is C-PCM, with 1.2 times the van der Waals radii (1.32 Å for H, and at least 2.4 Å for metals) and no surface tensions. The values in a vacuum are on the same structures. There most ions with two or more negative charges don't bind their last electrons, which only the basis holds in. CCSD(T) is a composite estimate of its basis limit in a vacuum, with ωB97M-V's solvation energy added: Hartree–Fock in quadruple zeta, MP2's correlation extrapolated from triple and quadruple zeta (both by PySCF), and Psi4's DLPNO-CCSD(T) less its local MP2 in triple zeta, with its normal cut-offs, but for a tight one on pairs and looser ones on triples. The bases are jun-cc-pV(n+d)Z for H, B to F and Al to Cl, cc-pwCVnZ for the d block, and aug-cc-pwCVnZ less its highest diffuse shell for the heavier p block, with core potentials from Cu on. The d block's outer cores and the heavier p block's d shells are correlated, and other cores are frozen. On 14 small reactions of ours, the local approximation was 0.014 eV (0.6% of their mean size) from canonical CCSD(T) on average, and at most 0.04 eV (3%), and bound every complex a little too weakly.", "charges_and_bond_orders": "Charges, Wiberg's bond orders (both in intrinsic atomic orbitals) and frontier levels are ωB97M-V's in SMD. Atoms are numbered by their lines in that point's own structure, and angles are in degrees.", "free_energies": "A free energy adds to each method's energy the zero-point and thermal terms of a rigid rotor and harmonic oscillator, with Grimme's free-rotor entropy for soft modes, at 1 mol/L. Each state is the lowest arrangement that was found for it, with no symmetry number or entropy of conformers, so values are for one bond. Changes of conformer and of hydrogen bonds, the moves of protons away from an intermediate's centre or within the reactants' and products' complexes, and a metal's uptake of water are all taken to be fast.", "barriers_and_rates": "The barrier is the largest rise in free energy along the path, from the separate reactants, their complex, or any intermediate that is reached before that rise's top. B3LYP-D4, with estimated thermal terms, judges which minima off the path are so reached. But where such a minimum seemed deep enough to raise the barrier, and its way in lay within about 30 kJ/mol of that top, ωB97M-V at 25 °C settles it for all methods. Every method's barrier is along the path that is lowest by ωB97M-V, which needn't be its own lowest. Rates are Eyring's, with no tunnelling or recrossing. The continuum is that of pure water at 25 °C at every temperature, which is a rough stand-in for a hot or concentrated bath, and its own entropy is counted in the energy. Bringing molecules together costs a gas's entropy here, so a barrier from the separate reactants probably grows too fast with temperature, by roughly 15 kJ/mol in 100 K, and these rates give no reliable activation energy."}, "known_errors": "These calculations missed their check against measurements, in every method. On 31 measured rates of molecules in water, ωB97M-V's barriers are 13 kJ/mol (17%) off on average, which is over a hundredfold in rate. It orders 49 of 53 clearly different pairs of molecules' rates rightly, but its differences are about as far off as the measured ones are large. Against 19 etch rates of Si, Ge and their compounds, each taken as one site's barrier, it's 27 kJ/mol (30%) off, and orders only 16 of 21 clear pairs rightly, so it doesn't predict selectivities. Its 22 activation energies are 30 kJ/mol (51%) too low on average. No molecule tested an oxidation, fluoride's attack on Si, or any bond of Si or Ge but Si–O, and nothing tested HfO₂, ZrO₂, a low-k film or any III–V compound but AlN. For metals, ωB97M-V's barriers are 15 kJ/mol (29%) too low on average for eight exchanges on dissolved Al and Ga. Against nine etch rates of metals' oxides they are 44 (54%) too low, and order only 8 of 14 clear pairs rightly. Water's own path also runs in such a bath, so a barrier above water's doesn't mean that this etchant slows the step. In our own tests, three new searches in place of the one, with an earlier and less thorough way of following them up, moved 102 barriers by 4 kJ/mol (6%) on average, 13 of them by over 10, and by at most 26. Converging and vibrating the structures again in a triple-zeta basis on every atom moved 21 smaller cases' barriers by 1.2 kJ/mol (1.4%) on average, and by at most 4. The forces leave out the grid's response. Adding it, on a finer grid, moved 34 structures' free energies by 0.3 kJ/mol on average (0.4% of a typical barrier), and by at most 3.", "separate_reactants": {"about": "The zero of every level is the cluster alone at 1 mol/L, and the etchant together with its waters at 1 mol/L, each in the continuum. Its metal has taken up no more water there, so the other levels include any that it then binds.", "cluster": {"centre": "Nb6", "centre's_charge": 1.92, "centre's_neighbours": [{"atoms": "Nb6–O5", "group": "O(Nb), which leaves", "length_ang": 1.918, "bond_order": 0.84, "charge": -0.82, "hydrogen_bonds_accepted": 0}, {"atoms": "Nb6–O7", "group": "O", "length_ang": 1.73, "bond_order": 1.8, "charge": -0.72, "hydrogen_bonds_accepted": 0, "angle_from_the_leaving_atom": 108}, {"atoms": "Nb6–O8", "group": "OH", "length_ang": 1.916, "bond_order": 0.9, "charge": -0.81, "hydrogen_bonds_accepted": 0, "angle_from_the_leaving_atom": 110}, {"atoms": "Nb6–O9", "group": "OH", "length_ang": 1.917, "bond_order": 0.9, "charge": -0.81, "hydrogen_bonds_accepted": 0, "angle_from_the_leaving_atom": 110}], "highest_filled_eV": -11.286, "lowest_empty_eV": 0.544}, "etchant_with_its_waters": {"molecules": "OH⁻ + 3 H₂O", "highest_filled_eV": -9.85}}, "mechanism": "hydrolysis, in which the metal's uptake of water isn't counted as a step of its own", "lowest_path_found": [{"point": "the reactants' complex", "molecules": "Nb₂H₉O₁₀⁻ + H₂O", "free_energy_at_25_C_kJ_per_mol": {"ωB97M-V": -82.6, "PBE0-D3(BJ)": -62.1, "r²SCAN-D4": -81.9, "LC-ωPBE-D3(BJ)": -73.6, "ωB97M-V in C-PCM": -120.1}, "energy_without_thermal_terms_by_ωB97M-V_kJ_per_mol": -175.7, "centre": "Nb6", "centre's_charge": 1.85, "centre's_neighbours": [{"atoms": "Nb6–O5", "group": "O(Nb), which leaves", "length_ang": 1.939, "bond_order": 0.82, "charge": -0.83, "hydrogen_bonds_accepted": 0}, {"atoms": "Nb6–O7", "group": "O", "length_ang": 1.752, "bond_order": 1.7, "charge": -0.78, "hydrogen_bonds_accepted": 0, "angle_from_the_leaving_atom": 106}, {"atoms": "Nb6–O8", "group": "OH", "length_ang": 1.98, "bond_order": 0.77, "charge": -0.87, "hydrogen_bonds_accepted": 0, "angle_from_the_leaving_atom": 153}, {"atoms": "Nb6–O9", "group": "OH", "length_ang": 2.046, "bond_order": 0.57, "charge": -0.85, "hydrogen_bonds_accepted": 2, "angle_from_the_leaving_atom": 84}, {"atoms": "Nb6–O11", "group": "OH", "length_ang": 2.042, "bond_order": 0.59, "charge": -0.87, "hydrogen_bonds_accepted": 1, "angle_from_the_leaving_atom": 83}]}, {"point": "saddle 1", "what": "Between the two ends of its descents, Nb6–O5 breaks.", "unstable_mode_per_cm": "71i", "that_mode_mostly_changes": ["O5–Nb6"], "free_energy_at_25_C_kJ_per_mol": {"ωB97M-V": -58.0, "PBE0-D3(BJ)": -30.7, "r²SCAN-D4": -53.6, "LC-ωPBE-D3(BJ)": -48.5, "ωB97M-V in C-PCM": -101.8}, "energy_without_thermal_terms_by_ωB97M-V_kJ_per_mol": -143.1, "note": "By ωB97M-V, with the thermal terms, it lies under a neighbouring minimum, and so is no barrier from that side.", "centre": "Nb6", "centre's_charge": 1.84, "centre's_neighbours": [{"atoms": "Nb6–O5", "group": "OH(Nb), which leaves", "length_ang": 2.876, "bond_order": 0.07, "charge": -0.87, "hydrogen_bonds_accepted": 0}, {"atoms": "Nb6–O7", "group": "O", "length_ang": 1.744, "bond_order": 1.75, "charge": -0.74, "hydrogen_bonds_accepted": 0, "angle_from_the_leaving_atom": 173}, {"atoms": "Nb6–O8", "group": "OH", "length_ang": 2.044, "bond_order": 0.59, "charge": -0.87, "hydrogen_bonds_accepted": 1, "angle_from_the_leaving_atom": 82}, {"atoms": "Nb6–O9", "group": "OH", "length_ang": 2.047, "bond_order": 0.57, "charge": -0.86, "hydrogen_bonds_accepted": 1, "angle_from_the_leaving_atom": 80}, {"atoms": "Nb6–O11", "group": "OH", "length_ang": 1.962, "bond_order": 0.82, "charge": -0.84, "hydrogen_bonds_accepted": 0, "angle_from_the_leaving_atom": 73}, {"atoms": "Nb6–O13", "group": "OH", "length_ang": 1.999, "bond_order": 0.69, "charge": -0.88, "hydrogen_bonds_accepted": 1, "angle_from_the_leaving_atom": 68}]}, {"point": "the products' complex", "molecules": "NbH₇O₆ + NbH₄O₅⁻", "free_energy_at_25_C_kJ_per_mol": {"ωB97M-V": -57.7, "PBE0-D3(BJ)": -37.5, "r²SCAN-D4": -59.0, "LC-ωPBE-D3(BJ)": -48.6, "ωB97M-V in C-PCM": -93.7}, "energy_without_thermal_terms_by_ωB97M-V_kJ_per_mol": -139.6, "centre": "Nb6", "centre's_charge": 1.79, "centre's_neighbours": [{"atoms": "Nb6–O5", "group": "OH(Nb), which leaves", "length_ang": 4.229, "bond_order": 0, "charge": -0.84, "hydrogen_bonds_accepted": 1}, {"atoms": "Nb6–O4", "group": "OH₂", "length_ang": 2.262, "bond_order": 0.29, "charge": -0.72, "hydrogen_bonds_accepted": 0}, {"atoms": "Nb6–O7", "group": "O", "length_ang": 1.747, "bond_order": 1.78, "charge": -0.74, "hydrogen_bonds_accepted": 0}, {"atoms": "Nb6–O8", "group": "OH", "length_ang": 1.968, "bond_order": 0.77, "charge": -0.87, "hydrogen_bonds_accepted": 0}, {"atoms": "Nb6–O9", "group": "OH", "length_ang": 1.947, "bond_order": 0.84, "charge": -0.86, "hydrogen_bonds_accepted": 0}, {"atoms": "Nb6–O11", "group": "OH", "length_ang": 1.993, "bond_order": 0.73, "charge": -0.89, "hydrogen_bonds_accepted": 0}, {"atoms": "Nb6–O13", "group": "OH₂", "length_ang": 2.443, "bond_order": 0.18, "charge": -0.78, "hydrogen_bonds_accepted": 0}]}], "barrier": {"at_25_C_kJ_per_mol": {"ωB97M-V": 24.9, "PBE0-D3(BJ)": 31.4, "r²SCAN-D4": 28.3, "LC-ωPBE-D3(BJ)": 25.1, "ωB97M-V in C-PCM": 26.5}, "range_over_the_methods_kJ_per_mol": 6.5, "that_range_as_percent_of_ωB97M-V's_barrier": 26, "by_ωB97M-V_it_runs": "from the reactants' complex to the products' complex", "its_parts_by_ωB97M-V_kJ_per_mol": {"energy_in_a_vacuum": 46.1, "the_continuum": -10.0, "zero_point_energy": -7.8, "thermal_enthalpy": 2.2, "minus_T_times_entropy": -5.6}, "the_same_rise_by_the_structures'_B3LYP-D4_kJ_per_mol": 31.3}, "rates": [{"celsius": 25, "barrier_by_ωB97M-V_kJ_per_mol": 24.9, "log10_of_the_rate_per_second_with_1_mol_per_L_of_etchant": {"ωB97M-V": 8.4, "PBE0-D3(BJ)": 7.3, "r²SCAN-D4": 7.8, "LC-ωPBE-D3(BJ)": 8.4, "ωB97M-V in C-PCM": 8.2}}, {"celsius": 80, "barrier_by_ωB97M-V_kJ_per_mol": 24.9, "log10_of_the_rate_per_second_with_1_mol_per_L_of_etchant": {"ωB97M-V": 9.2, "PBE0-D3(BJ)": 8.2, "r²SCAN-D4": 8.7, "LC-ωPBE-D3(BJ)": 9.1, "ωB97M-V in C-PCM": 9.0}}], "net_reaction": {"about": "That bond's reaction with the neutral reagent, between separate molecules in the continuum with no explicit water, each at 1 mol/L but for water, which is pure. Against eight measured equilibria, ωB97M-V's net reactions are 28 kJ/mol (109%) too favourable for the four in which HF replaces a borate's OH, and 6 (47%) off on average for the rest.", "smiles": "O + [O]=[Nb]([OH])([OH])[O][Nb](=[O])([OH])[OH] >> [O]=[Nb]([OH])([OH])[OH] + [O]=[Nb]([OH])([OH])[OH]", "free_energy_at_25_C_kJ_per_mol": {"ωB97M-V": 4.1, "PBE0-D3(BJ)": 6.9, "r²SCAN-D4": 5.4, "LC-ωPBE-D3(BJ)": 6.3, "CCSD(T)": 16.7, "ωB97M-V in C-PCM": 4.9}, "energy_without_thermal_terms_by_ωB97M-V_kJ_per_mol": 26.4}, "starts_in_the_search": 11150, "doubts": ["Some of these results are doubtful; see the notes after them."], "series": ["MO(OH)₂–OMO(OH)₂, in which what changes is the element M", "NbO(OH)₂–ONbO(OH)₂ with each etchant"], "structures_ang": {"the separate cluster": ["O -0.742 1.540 -2.140", "Nb -0.980 1.548 -0.426", "O -2.856 1.483 -0.040", "O -0.230 3.146 0.318", "O -0.106 0.009 0.311", "Nb 1.027 -1.538 0.325", "O 2.045 -1.480 -1.072", "O -0.034 -3.133 0.275", "O 2.109 -1.538 1.907", "H -3.551 1.402 -0.714", "H 0.262 3.809 -0.194", "H -0.025 -3.774 -0.455", "H 3.079 -1.475 1.905"], "the reactants' complex": ["O 3.035 1.386 0.240", "Nb 1.822 0.140 0.392", "O 0.600 1.162 2.008", "O 2.539 -0.790 1.987", "O 0.328 0.854 -0.633", "Nb -1.579 1.175 -0.787", "O -1.791 2.040 -2.295", "O -3.445 1.047 -0.138", "O -1.668 -0.842 -1.118", "O 0.352 -1.933 -2.697", "O -1.245 2.486 0.742", "O 0.131 -1.593 0.731", "O 2.437 -1.132 -0.991", "H -0.109 1.787 1.653", "H 1.969 -1.381 2.500", "H -3.662 0.610 0.700", "H 0.433 -2.511 0.668", "H 1.057 1.591 2.747", "H -0.594 -1.487 0.059", "H -2.028 2.818 1.205", "H 1.121 -1.684 -2.138", "H -2.552 -1.236 -1.166", "H -0.414 -1.559 -2.207", "H 3.263 -0.946 -1.461"], "saddle 1": ["O -0.745 1.048 1.568", "Nb -1.241 -1.292 1.111", "O -1.462 -2.998 0.832", "O 0.997 -1.365 1.123", "O -0.860 -0.661 -0.747", "Nb 1.232 0.947 -1.889", "O 2.388 1.905 -2.778", "O 1.164 1.837 -0.049", "O 2.354 -0.398 -0.829", "O -3.073 -0.613 1.149", "O 0.776 -0.441 -3.199", "O -0.937 -1.333 3.068", "O -0.566 1.797 -2.093", "H 1.559 -0.986 0.358", "H 1.990 1.795 0.456", "H 1.453 -1.172 1.955", "H 2.764 -1.098 -1.360", "H -0.026 1.391 0.951", "H -1.505 1.636 1.440", "H -3.819 -1.213 1.000", "H -1.218 0.207 -1.008", "H -0.655 -0.511 3.498", "H -0.734 2.648 -1.663", "H 0.166 -1.132 -2.894"], "the products' complex": ["O -3.355 -2.469 0.556", "Nb -2.276 -0.934 -0.028", "O -3.801 -0.106 -0.968", "O 1.031 -0.365 -1.823", "O -1.045 -1.165 1.531", "Nb 2.591 0.065 -0.242", "O 3.889 -0.896 -0.910", "O 3.463 0.843 1.340", "O 1.554 -1.308 0.671", "O -1.294 -1.547 -1.355", "O 2.777 1.653 -1.432", "O -1.740 1.006 0.329", "O 0.827 1.529 0.599", "H -4.334 0.606 -0.584", "H 0.856 0.335 -2.469", "H 4.416 0.716 1.457", "H 0.615 -1.228 0.969", "H -3.963 -2.428 1.310", "H 2.081 2.323 -1.366", "H 0.939 1.729 1.540", "H 0.162 -0.826 -1.638", "H -0.149 1.316 0.487", "H -2.199 1.660 -0.218", "H -1.046 -0.507 2.243"]}, "notes_on_the_results": {"doubts": ["The highest point of the climb is the products' complex, and no saddle, so the barrier is only a rough one."]}, "run_times": ["search by a learned potential (OrbMol-v2) plus a model of solvation (24 atoms): 740 s on 32 vCPUs (AMD EPYC).", "convergence of saddles, with the descents to their ends, by B3LYP-D4 in C-PCM water, in PySCF, 3 runs (24 atoms): 444 to 911 s each on 8 vCPUs (AMD EPYC).", "relaxation of the lowest candidates by B3LYP-D4 in C-PCM water, in PySCF, 4 runs (13 to 24 atoms): 308 to 723 s each on 8 vCPUs (AMD EPYC).", "search by a learned potential (OrbMol-v2) plus a model of solvation, 5 runs (11 to 24 atoms): 95 to 793 s each on 16 vCPUs (AMD EPYC, Intel Xeon).", "vibrations by B3LYP-D4 in C-PCM water, in PySCF, 4 runs (13 to 24 atoms): 224 to 1,337 s each on 16 vCPUs (AMD EPYC, Intel Xeon).", "def2-TZVPD single points in PySCF, in four functionals in SMD water, and in ωB97M-V also in C-PCM and a vacuum, 6 runs (24 atoms): 609 to 1,355 s each on 8 vCPUs (AMD EPYC).", "relaxation of the lowest candidates by B3LYP-D4 in C-PCM water, in PySCF, 3 runs (3 to 11 atoms): 17 to 108 s each on 4 vCPUs (AMD EPYC).", "vibrations by B3LYP-D4 in C-PCM water, in PySCF, 3 runs (3 to 11 atoms): 7 to 127 s each on 4 vCPUs (AMD EPYC).", "search by a learned potential (OrbMol-v2) plus a model of solvation, 2 runs (3 to 8 atoms): 10 to 244 s each on 4 vCPUs (AMD EPYC, Intel Xeon).", "def2-TZVPD single points in PySCF, in four functionals in SMD water, and in ωB97M-V also in C-PCM and a vacuum, 4 runs (3 to 13 atoms): 18 to 470 s each on 4 vCPUs (AMD EPYC, Intel Xeon)."]}